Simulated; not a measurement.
{"formula": "Ba2Au2Sb", "space_group": "C2/m", "property": "relaxed structure and formation energy", "method": {"name": "r²SCAN+rVV10", "program": "dft"}, "notes": ["A learned potential took the relaxation's first steps, and DFT finished it. No distortion of lower symmetry was looked for, except any that an order of spins or orbitals brings, so the crystal may be unstable against one.", "The values with spin–orbit coupling rest on a further run, with no atom moved. All the others leave it out.", "The hull is built from a list of measured and predicted phases of these elements, in the same method. Most of those were relaxed by a learned potential and then loosely by DFT, which in a few left the potential's cell as it was.", "In our tests the cohesive energies of 22 transition metals missed by 0.4 eV per atom on average, and a compound carries its elements' errors in proportion.", "The states at the Fermi level are averaged over about 0.1 eV.", "A label such as Ba1 counts that element's sites, in the structure's order.", "The formation energy is relative to bcc Ba, fcc Au and rhombohedral Sb.", "Our list of phases has no other structure of this formula, so none was compared."], "structure": {"cell": {"a": 12.198, "b": 4.697, "c": 12.803, "beta": 118.35}, "sites": [["Ba", "4i", 0.0931, 0, 0.3979], ["Ba", "4i", 0.3093, 0, 0.8657], ["Au", "4i", 0.0375, 0, 0.914], ["Au", "4i", 0.3728, 0, 0.3928], ["Sb", "4i", 0.4259, 0, 0.1822]], "relaxed_in": "r²SCAN+rVV10", "before_relaxation": {"source": "a calculated one from the Alexandria database", "space_group": "C2/m", "cell": {"a": 12.356, "b": 4.769, "c": 13.027, "beta": 117.46}, "sites": [["Ba", "4i", 0.0911, 0, 0.3953], ["Ba", "4i", 0.3103, 0, 0.8687], ["Au", "4i", 0.0381, 0, 0.9134], ["Au", "4i", 0.373, 0, 0.3953], ["Sb", "4i", 0.4253, 0, 0.1823]]}}, "values": {"formation_energy_eV_per_atom": -0.889, "energy_above_hull_meV_per_atom": 108, "cohesive_energy_eV_per_atom": 3.86, "band_gap_eV": 0.0, "states_at_fermi_level_per_eV_per_atom": 0.39, "unenhanced_sommerfeld_coefficient_mJ_per_K2_per_mol_of_atoms": 0.91, "density_g_per_cm3": 8.13, "volume_Å3_per_atom": 32.28, "magnetic_order": "none", "formation_energy_with_spin_orbit_eV_per_atom": -0.881, "band_gap_with_spin_orbit_eV": 0.0, "states_at_fermi_level_with_spin_orbit_per_eV_per_atom": 0.4, "dimensions_of_bonding": 3, "is_polar": false, "nearest_neighbours_Å": {"Au–Au": 2.76, "Au–Sb": 2.78, "Ba–Au": 3.44}, "neighbours": {"Ba1": "6 Au (3 at 3.44, 1 at 3.53 and 2 at 3.55 Å), 2 Sb at 3.46 Å and 3 Ba (2 at 4.18 and 1 at 4.20 Å)", "Ba2": "7 Au at 3.46 to 3.80 Å and 4 Sb (2 at 3.53, 1 at 3.56 and 1 at 3.60 Å)", "Au1": "1 Au at 2.76 Å, 2 Sb at 2.78 Å and 6 Ba at 3.46 to 3.65 Å", "Au2": "1 Au at 3.01 Å, 1 Sb at 3.06 Å (Au–Au–Sb 104°) and 7 Ba (3 at 3.44, 2 at 3.55 and 2 at 3.80 Å)", "Sb": "3 Au (2 at 2.78 and 1 at 3.06 Å) and 6 Ba at 3.46 to 3.60 Å"}, "lowest_mixture_of_other_formulas": [{"formula": "BaAu2", "space_group": "P6/mmm", "share_of_atoms": 0.4, "formation_energy_eV_per_atom": -0.771, "structure_is_from": "the Materials Project"}, {"formula": "Ba5AuSb3", "space_group": "P6_3/mcm", "share_of_atoms": 0.3, "formation_energy_eV_per_atom": -1.232, "structure_is_from": "our own calculations"}, {"formula": "BaAuSb", "space_group": "P6_3/mmc", "share_of_atoms": 0.3, "formation_energy_eV_per_atom": -1.061, "structure_is_from": "the Materials Project"}], "energy_above_that_mixture_meV_per_atom": 108}, "notes_on_the_results": {"notes": ["No lower state came from starting with parallel spins."], "on_the_method": {"known_error": "On compounds with a large volume per atom in our tests, it missed measured formation enthalpies by 0.06 eV per atom and volumes by 1.7% on average. Its competing phases and elements may have used any of our builds. Put on one zero, their energies agreed within 0.13 meV per atom in nine of ten, but about one magnetic run in fifty ended in another state."}}, "run_times": {"relaxation_and_ground_state": ["The learned potential PET-MAD, first guess at the structure, which DFT may not use (10 atoms): 17 s on 4 vCPUs (AMD EPYC).", "r²SCAN+rVV10 single point (10 atoms, 36 k-points, spin-polarised): 26 s on 4 vCPUs (Intel Xeon).", "r²SCAN+rVV10 single point, 4 runs (10 atoms): from 7 s (120 k-points, light settings) to 16 s (120 k-points, spin-polarised, light settings) on 16 vCPUs, summing to 41 s.", "r²SCAN+rVV10 relaxation (10 atoms, 135 k-points, 5 steps): 27 s on 16 vCPUs (Intel Xeon).", "r²SCAN+rVV10 single point with band energies (10 atoms, 144 k-points, bands at 218 k-points): 15 s on 16 vCPUs (AMD EPYC).", "r²SCAN+rVV10 single point with density of states (10 atoms, 64 k-points, 512-point k-mesh for the density of states): 13 s on 16 vCPUs (AMD EPYC).", "r²SCAN+rVV10+SOC single point with density of states (10 atoms, 64 k-points, 512-point k-mesh for the density of states): 31 s on 16 vCPUs (AMD EPYC).", "Together these used 37 vCPU-minutes."]}}